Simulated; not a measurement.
{"series": "The ions of As(SiMe3)X2, in the gas", "what_changes": "the ligand X", "about": "These values are gathered from the members' own records, and the series may have further members that aren't given here. A pair of members is compared in the methods that have both. The methods disagree on it if two put it in opposite orders, each by more than any stated margin, and it's otherwise too close to tell if one is within that margin. Signs are counted likewise. A percentage is null where the mean size is within the margin. Agreement between methods doesn't show that they're right.", "quantities": [{"quantity": "the vertical ionisation energy, in eV", "methods_and_checks": ["Single points in PySCF, in a triple-zeta basis with diffuse functions (quadruple zeta for CCSD(T)), on ωB97X-D3(BJ) structures, with a shared spin–orbit shift and, unless the value is vertical, zero-point energy. A member may never have been made. The check that follows covers only the members that are marked as within it. On 58 measured vertical ionisation energies of main-group molecules (all closed-shell, and mostly halides, hydrides and organics), ωB97M-V is off by a mean of 0.14 eV (1.3%), which passes the limit of 3% that was set beforehand, as do its trends."], "members": [{"member": "AsH2(SiMe3) (X = H)", "ωB97M-V": 8.89, "PBE0-D3(BJ)": 8.81, "r²SCAN-D4": 8.78, "B2GP-PLYP-D3(BJ)": 8.89, "CCSD(T)": 9.0}, {"member": "AsMe2(SiMe3) (X = Me)", "ωB97M-V": 8.0, "PBE0-D3(BJ)": 7.9, "r²SCAN-D4": 7.86, "B2GP-PLYP-D3(BJ)": 7.99, "CCSD(T)": 8.1}, {"member": "As(SiMe3)Cl2 (X = Cl)", "ωB97M-V": 8.75, "PBE0-D3(BJ)": 8.61, "r²SCAN-D4": 8.49, "B2GP-PLYP-D3(BJ)": 8.71, "CCSD(T)": 8.83}], "agreement": {"margin": 0.05, "all methods": {"on_each_member's_sign": {"agree": 3, "disagree": 0}, "on_each_pair's_order": {"agree": 3, "disagree": 0}}, "PBE0-D3(BJ) against ωB97M-V": {"on_each_member's_sign": {"agree": 3, "disagree": 0}, "on_each_pair's_order": {"agree": 3, "disagree": 0}, "mean_difference": -0.107, "mean_absolute_difference_as_percent_of_the_mean_size": 1.2, "mean_absolute_difference_in_changes_between_members_as_percent_of_their_mean_size": 6.7}, "r²SCAN-D4 against ωB97M-V": {"on_each_member's_sign": {"agree": 3, "disagree": 0}, "on_each_pair's_order": {"agree": 3, "disagree": 0}, "mean_difference": -0.17, "mean_absolute_difference_as_percent_of_the_mean_size": 2.0, "mean_absolute_difference_in_changes_between_members_as_percent_of_their_mean_size": 16.9}, "B2GP-PLYP-D3(BJ) against ωB97M-V": {"on_each_member's_sign": {"agree": 3, "disagree": 0}, "on_each_pair's_order": {"agree": 3, "disagree": 0}, "mean_difference": -0.0167, "mean_absolute_difference_as_percent_of_the_mean_size": 0.2, "mean_absolute_difference_in_changes_between_members_as_percent_of_their_mean_size": 4.5}, "CCSD(T) against ωB97M-V": {"on_each_member's_sign": {"agree": 3, "disagree": 0}, "on_each_pair's_order": {"agree": 3, "disagree": 0}, "mean_difference": 0.0967, "mean_absolute_difference_as_percent_of_the_mean_size": 1.1, "mean_absolute_difference_in_changes_between_members_as_percent_of_their_mean_size": 3.4}}}, {"quantity": "the adiabatic ionisation energy, in eV", "methods_and_checks": ["Single points in PySCF, in a triple-zeta basis with diffuse functions (quadruple zeta for CCSD(T)), on ωB97X-D3(BJ) structures, with a shared spin–orbit shift and, unless the value is vertical, zero-point energy. A member may never have been made. Each ion has the lowest form that any start reached. Other isomers weren't searched for, and may lie lower. The check that follows covers only the members that are marked as within it. On 34 measured adiabatic ionisation energies of main-group molecules (mostly small hydrides, halides and alkyls, and none of Ga, In, Sn or Zn), ωB97M-V is off by a mean of 0.16 eV (1.6%), which passes the limit of 3% that was set beforehand, as do its trends."], "members": [{"member": "AsH2(SiMe3) (X = H)", "ωB97M-V": 8.12, "PBE0-D3(BJ)": 8.07, "r²SCAN-D4": 8.07, "B2GP-PLYP-D3(BJ)": 8.09, "CCSD(T)": 8.21}, {"member": "AsMe2(SiMe3) (X = Me)", "ωB97M-V": 7.3, "PBE0-D3(BJ)": 7.2, "r²SCAN-D4": 7.19, "B2GP-PLYP-D3(BJ)": 7.28, "CCSD(T)": 7.4}, {"member": "As(SiMe3)Cl2 (X = Cl)", "ωB97M-V": 8.22, "PBE0-D3(BJ)": 8.11, "r²SCAN-D4": 8.04, "B2GP-PLYP-D3(BJ)": 8.21, "CCSD(T)": 8.32}], "agreement": {"margin": 0.05, "all methods": {"on_each_member's_sign": {"agree": 3, "disagree": 0}, "on_each_pair's_order": {"agree": 2, "disagree": 0, "too_close_to_tell": 1}}, "PBE0-D3(BJ) against ωB97M-V": {"on_each_member's_sign": {"agree": 3, "disagree": 0}, "on_each_pair's_order": {"agree": 2, "disagree": 0, "too_close_to_tell": 1}, "mean_difference": -0.0867, "mean_absolute_difference_as_percent_of_the_mean_size": 1.1, "mean_absolute_difference_in_changes_between_members_as_percent_of_their_mean_size": 6.5}, "r²SCAN-D4 against ωB97M-V": {"on_each_member's_sign": {"agree": 3, "disagree": 0}, "on_each_pair's_order": {"agree": 2, "disagree": 0, "too_close_to_tell": 1}, "mean_difference": -0.113, "mean_absolute_difference_as_percent_of_the_mean_size": 1.4, "mean_absolute_difference_in_changes_between_members_as_percent_of_their_mean_size": 14.1}, "B2GP-PLYP-D3(BJ) against ωB97M-V": {"on_each_member's_sign": {"agree": 3, "disagree": 0}, "on_each_pair's_order": {"agree": 3, "disagree": 0}, "mean_difference": -0.02, "mean_absolute_difference_as_percent_of_the_mean_size": 0.3, "mean_absolute_difference_in_changes_between_members_as_percent_of_their_mean_size": 2.2}, "CCSD(T) against ωB97M-V": {"on_each_member's_sign": {"agree": 3, "disagree": 0}, "on_each_pair's_order": {"agree": 3, "disagree": 0}, "mean_difference": 0.0967, "mean_absolute_difference_as_percent_of_the_mean_size": 1.2, "mean_absolute_difference_in_changes_between_members_as_percent_of_their_mean_size": 1.1}}}, {"quantity": "the peak of the total cross section for ionisation by electrons, in Å²", "methods_and_checks": ["The binary-encounter-Bethe (BEB) model, on PySCF's Hartree–Fock orbitals with its threshold moved to DFT's ionisation energy, or on G₀W₀'s levels from ωB97X-D3(BJ). Both have core potentials beyond Ne. On 13 measured peak cross sections of main-group molecules (etchants, CO2 and halides of Si, Ga, Ge and Sn), BEB on Hartree–Fock's levels is off by a mean of 1.54 Å² (20.6%), and it misses the limits that were set beforehand (20% in values, 50% in their differences, and 85% of those with the right sign). On those 13, BEB on G₀W₀'s levels is off by 22.7%, and misses the limits too. On 7 more (alcohols, oxides of nitrogen and C2H2), which are too few to judge, the two are off by 12.5% and 20.6%, or 16.1% and 19.5% with a rough value for SiMe4."], "members": [{"member": "AsH2(SiMe3) (X = H)", "BEB on Hartree–Fock's levels": 16.8, "BEB on G₀W₀'s levels": 18.4}, {"member": "AsMe2(SiMe3) (X = Me)", "BEB on Hartree–Fock's levels": 22.1, "BEB on G₀W₀'s levels": 24.6}, {"member": "As(SiMe3)Cl2 (X = Cl)", "BEB on Hartree–Fock's levels": 21.5, "BEB on G₀W₀'s levels": 24.2}], "agreement": {"BEB on G₀W₀'s levels against BEB on Hartree–Fock's levels": {"on_each_member's_sign": {"agree": 3, "disagree": 0}, "on_each_pair's_order": {"agree": 3, "disagree": 0}, "mean_difference": 2.27, "mean_absolute_difference_as_percent_of_the_mean_size": 11.3, "mean_absolute_difference_in_changes_between_members_as_percent_of_their_mean_size": 20.8}}}, {"quantity": "the mean static electronic polarisability, in Å³", "methods_and_checks": ["ωB97M-V without its VV10 term, in PySCF, with all electrons in x2c-TZVPPall and diffuse functions. The polarisability is the electronic part alone, from the dipole in small static fields. The check that follows covers only the members that are marked as within it. On 16 measured polarisabilities (of hydrides, halides, three metallocenes and OsO4), ωB97M-V is off by a mean of 0.31 Å³ (3.6%), which passes the limit of 6% that was set beforehand, as do its trends."], "members": [{"member": "AsH2(SiMe3) (X = H)", "ωB97M-V": 14.9}, {"member": "AsMe2(SiMe3) (X = Me)", "ωB97M-V": 18.6}, {"member": "As(SiMe3)Cl2 (X = Cl)", "ωB97M-V": 18.5}]}]}